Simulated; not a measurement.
{"formula": "C20H14F2N2", "space_group": "P2_1/c", "property": "orbital make-up of the electronic states", "method": {"name": "r²SCAN+rVV10, with Löwdin's projections of the states", "program": "our DFT code", "known_error": "In our tests on 61 crystals, our DFT code and VASP agreed within 0.05 eV on a centre and 1 point on a share nine times in ten, but another choice of orbitals often changes a share by 10 to 60% of itself, and typically moves a centre by 0.1 eV, or by 0.3 for an early metal's d and 0.7 for a metal's p."}, "notes": ["Our DFT code projects the states on free atoms' orbitals, made orthogonal by Löwdin's method, and our own script averages over energy, so counts and shares are approximate.", "A shell's centre is the mean energy of the middle 80% of its filled states, over all its element's atoms, and its marks are the means around their 10% and 90% points. Its count includes its share of the bonds, so a formally empty shell has one too.", "Energies are from the valence-band top, and states are counted down to −12 eV. A shell may have gaps between its marks, so its centre is a mean and needn't be a level. Weight in a distant band can pull a mark far out, and the centre too.", "The shares of the highest filled and the lowest empty state are means over any states that are degenerate with them. Those within 0.3 eV can differ, since a flatter band nearby can outweigh that state.", "The rest of the states lies in shells that aren't named, such as most elements' outer s, or in no orbital, as between the atoms."], "caution": "Some of these results are doubtful; see the notes after them.", "structure": {"cell": {"a": 6.77, "b": 11.193, "c": 10.049, "beta": 104.78}, "sites": [["C", "4e", 0.0545, 0.1065, 0.4496], ["C", "4e", 0.0672, 0.5252, 0.142], ["C", "4e", 0.1221, 0.0821, 0.5885], ["C", "4e", 0.1949, 0.0189, 0.874], ["C", "4e", 0.23, 0.6291, 0.5654], ["C", "4e", 0.257, 0.5138, 0.5184], ["C", "4e", 0.2823, 0.6558, 0.7047], ["C", "4e", 0.3412, 0.0715, 0.1181], ["C", "4e", 0.3643, 0.5672, 0.8006], ["C", "4e", 0.3951, 0.0476, 0.2575], ["H", "4e", 0.0982, 0.1887, 0.4077], ["H", "4e", 0.2082, 0.1136, 0.851], ["H", "4e", 0.22, 0.1462, 0.6547], ["H", "4e", 0.1635, 0.6962, 0.4893], ["H", "4e", 0.2562, 0.7447, 0.7397], ["H", "4e", 0.4035, 0.5876, 0.9096], ["H", "4e", 0.4601, 0.1182, 0.3291], ["N", "4e", 0.1247, 0.5588, 0.2801], ["F", "4e", 0.3739, 0.1829, 0.0764]], "relaxed_in": "r²SCAN+rVV10", "starting_structure": "a measured one from the Crystallography Open Database"}, "values": {"filled_shells": {"C 2p": {"electrons_per_atom": 2.7, "centre_eV": -5.34, "lower_mark_eV": -9.9, "upper_mark_eV": -1.4}, "H 1s": {"electrons_per_atom": 0.7, "centre_eV": -6.31, "lower_mark_eV": -10.2, "upper_mark_eV": -3.4}, "N 2p": {"electrons_per_atom": 3.5, "centre_eV": -3.74, "lower_mark_eV": -8.6, "upper_mark_eV": -1.2}, "F 2p": {"electrons_per_atom": 5.2, "centre_eV": -6.66, "lower_mark_eV": -9.9, "upper_mark_eV": -3.9}}, "shares_within_0.3_eV_of_the_valence_band_top_percent": {"C 2p": 84, "N 2p": 13, "F 2p": 1, "the rest": 1}, "shares_within_0.3_eV_of_the_conduction_band_bottom_percent": {"C 2p": 83, "N 2p": 13, "F 2p": 1, "the rest": 3}, "shares_of_the_highest_filled_state_percent": {"C 2p": 84, "N 2p": 14, "F 2p": 1, "the rest": 1}, "shares_of_the_lowest_empty_state_percent": {"C 2p": 85, "N 2p": 10, "F 2p": 1, "the rest": 4}}, "ground_state": {"method": "r²SCAN+rVV10", "program": "our DFT code", "energy_above_hull_meV_per_atom": 282, "magnetic_order": "none"}, "notes_on_the_results": {"notes": ["What a shell has below the lowest energy that is counted, as in the 2s bands of N, O and F, is left out, so its count can be short. That limit may run through a band here, so the marks and centres of H 1s may depend on it.", "The remaining notes are on the crystal's structure and ground state.", "Its volume ends 6% smaller than in the measured structure from which it began. The calculation leaves out thermal and zero-point expansion.", "In our tests on crystals of molecules, so narrow a gap in r²SCAN+rVV10 was typically 25 to 40% narrower than HSE06's, which may itself be too narrow."]}, "run_times": {"this_property": ["Our DFT code, r²SCAN+rVV10 single point with density of states (76 atoms, 36 k-points, 270-point k-mesh for the density of states): 3.0 min on 16 vCPUs (Intel Xeon)."]}}